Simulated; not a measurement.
{"formula": "CuScHfS4", "space_group": "Imma", "property": "Seebeck coefficient against doping and temperature", "of": {"carriers": "holes"}, "method": {"name": "Boltzmann equation at a constant relaxation time, on HSE06's bands with spin–orbit coupling, as our own script fitted them to its levels and r²SCAN's", "program": "The DFT code and BoltzTraP2 26.3.1", "known_error": "In our tests on 16 doped crystals with gaps under 1 eV in r²SCAN, it missed 66 measured coefficients by 20 μV/K in the median, and nine in ten by under 70."}, "notes": ["BoltzTraP2 interpolated the bands from 165 k-points that symmetry leaves distinct, and misses further points near the edges by about 2 meV.", "Each mass is that of one parabolic band with as many holes and the same conductivity or Seebeck coefficient. Those are of the holes alone, and count the undoped crystal's own among them.", "The values without an axis are for grains of all orientations side by side.", "While one sign of carrier conducts, the coefficient depends on how the relaxation time changes with energy, and not on its length. The second set of values has scattering in proportion to the density of states, which in doped crystals missed measurements by more, nearly always falling short, and sometimes had the wrong sign.", "Doping only moves the Fermi level in the static crystal's bands, which is crude at 10²¹ per cm³. Phonon drag and polarons are left out, and whether the crystal can be so doped or so heated isn't calculated.", "The remaining notes are on the crystal's structure and ground state.", "r²SCAN puts Cu's and Ag's filled d levels too high, so such a compound's gap is typically 0.6 to 1.1 eV too narrow, and can close."], "caution": "Some of these results are doubtful; see the notes after them.", "structure": {"cell": {"a": 7.343, "b": 7.343, "c": 10.401}, "sites": [["Cu", "4e", 0, 0.25, 0.6202], ["Sc", "4a", 0, 0, 0], ["Hf", "4c", 0.25, 0.25, 0.25], ["S", "8h", 0, 0.0076, 0.2493], ["S", "8i", 0.2442, 0.25, 0.0066]], "relaxed_in": "r²SCAN", "starting_structure": "a calculated one from the Alexandria database"}, "values": {"net_doping_per_cm3": [1e+18, 1e+19, 1e+20, 1e+21], "seebeck_coefficient_microvolt_per_K": {"300 K": [484, 296, 149, 45], "600 K": [618, 422, 237, 88], "900 K": [580, 484, 292, 122]}, "seebeck_coefficient_with_scattering_by_density_of_states_microvolt_per_K": {"300 K": [372, 186, 69, 23], "600 K": [510, 317, 151, 48], "900 K": [140, 386, 210, 70]}, "seebeck_coefficient_by_axis_microvolt_per_K": {"a": {"300 K": [455, 267, 130, 44], "600 K": [596, 401, 222, 87], "900 K": [573, 471, 282, 122]}, "b": {"300 K": [541, 348, 173, 46], "600 K": [644, 446, 253, 89], "900 K": [568, 496, 301, 123]}, "c": {"300 K": [496, 306, 151, 46], "600 K": [624, 427, 240, 88], "900 K": [600, 487, 294, 123]}}, "conductivity_over_relaxation_time_1e18_per_ohm_m_s": {"300 K": [0.049, 0.48, 4.3, 38], "600 K": [0.043, 0.42, 4.1, 36], "900 K": [0.044, 0.39, 3.8, 35]}, "conductivity_over_relaxation_time_by_axis_1e18_per_ohm_m_s": {"a": {"300 K": [0.074, 0.7, 5.2, 38], "600 K": [0.051, 0.51, 4.6, 37], "900 K": [0.048, 0.43, 4.2, 35]}, "b": {"300 K": [0.029, 0.3, 3.6, 37], "600 K": [0.035, 0.35, 3.6, 35], "900 K": [0.04, 0.35, 3.5, 33]}, "c": {"300 K": [0.045, 0.45, 4.2, 38], "600 K": [0.041, 0.41, 4.0, 37], "900 K": [0.043, 0.39, 3.8, 35]}}, "undoped_seebeck_coefficient_microvolt_per_K": {"600 K": -202, "900 K": -114}, "undoped_seebeck_coefficient_with_scattering_by_density_of_states_microvolt_per_K": {"600 K": -678, "900 K": -467}, "undoped_seebeck_coefficient_by_axis_microvolt_per_K": {"a": {"600 K": -133, "900 K": -105}, "b": {"600 K": -332, "900 K": -186}, "c": {"600 K": -136, "900 K": -40}}, "undoped_conductivity_over_relaxation_time_1e18_per_ohm_m_s": {"600 K": 0.00066, "900 K": 0.023}, "undoped_conductivity_over_relaxation_time_by_axis_1e18_per_ohm_m_s": {"a": {"600 K": 0.00071, "900 K": 0.025}, "b": {"600 K": 0.00068, "900 K": 0.024}, "c": {"600 K": 0.00059, "900 K": 0.02}}, "undoped_carriers_of_each_sign_per_cm3": {"600 K": 5400000000000000.0, "900 K": 2.1e+17}, "fermi_level_below_the_valence_band_top_eV": {"300 K": [-0.07, -0.01, 0.08, 0.26], "600 K": [-0.22, -0.1, 0.04, 0.25], "900 K": [-0.39, -0.21, -0.03, 0.23]}, "conductivity_mass_in_electron_masses": {"300 K": [0.57, 0.59, 0.65, 0.75], "600 K": [0.66, 0.67, 0.69, 0.78], "900 K": [0.72, 0.72, 0.73, 0.81]}, "seebeck_mass_in_electron_masses": {"300 K": [0.93, 0.99, 1.3, 1.5], "600 K": [1.3, 1.3, 1.4, 1.6], "900 K": [1.4, 1.4, 1.5, 1.5]}, "highest_power_factor_over_relaxation_time_1e10_W_per_m_K2_s": {"300 K": 11, "600 K": 31, "900 K": 53}, "doping_at_that_power_factor_per_cm3": {"300 K": 3e+20, "600 K": 5e+20, "900 K": 7e+20}, "seebeck_coefficient_at_that_power_factor_microvolt_per_K": {"300 K": 99, "600 K": 132, "900 K": 145}, "with_a_coefficient_of_at_least_100_microvolt_per_K": {"highest_power_factor_over_relaxation_time_1e10_W_per_m_K2_s": {"300 K": 11}, "doping_at_that_power_factor_per_cm3": {"300 K": 3e+20}, "seebeck_coefficient_at_that_power_factor_microvolt_per_K": {"300 K": 101}}, "gap_of_these_bands_eV": 0.89}, "ground_state": {"method": "r²SCAN", "program": "dft", "energy_above_hull_meV_per_atom": 0, "magnetic_order": "none"}, "notes_on_the_results": {"notes": ["The bands are r²SCAN's, corrected by a fit to HSE06's own levels at 36 k-points. Near the edges the fit misses a point that is left out of it by about 8 meV, on average.", "The bands have a gap of 0.89 eV, against a gap of 0.18 eV in r²SCAN with spin–orbit coupling. HSE06 was made self-consistent on a thin k-mesh, which can widen a narrow gap by about 0.05 eV.", "Within 0.3 eV of their top, the valence bands have maxima at Γ (one valley), at Γ (one valley, 0.04 eV lower) and at Γ (one valley, 0.08 eV lower).", "The undoped crystal's own electrons and holes change the coefficient by 10 μV/K or more up to 10¹⁸ per cm³ at 900 K, and the second set's often at heavier doping and lower temperature too. Those values hang on the gap, and on giving electrons and holes the same relaxation time.", "The undoped values hang on the gap, and the coefficient above all on the assumption that electrons and holes have the same relaxation time. At 600 K they hold only for a perfect crystal, since a real one's defects can outnumber so few carriers. At 300 K the gap is too wide for the sums to give them.", "The highest power factor is sought among the dopings of 10¹⁷ to 10²¹ per cm³ that give the coefficient the carriers' own sign, and leave the Fermi level within 0.5 eV of the gap. At 300 K its coefficient is under 100 μV/K in size, so the carriers' own conduction of heat would leave a poor thermoelectric."]}, "run_times": {"this_property": ["r²SCAN+SOC single point with band energies, 7 runs (14 atoms, 72 k-points): from 11 s (bands at 18 k-points) to 69 s (bands at 83 k-points) on 16 vCPUs, summing to 3.2 min.", "Gaussian-process model of a hybrid's correction to the bands, 3 runs: 1 to 2 s each on 4 vCPUs (Intel Xeon), summing to 4 s.", "HSE06+SOC single point with band energies, 3 runs (14 atoms, 16 k-points, light settings): from 91 s to 93 s (both of those: bands at 9 k-points) on 16 vCPUs (AMD EPYC), summing to 4.6 min.", "BoltzTraP2, band interpolation and Boltzmann transport (14 atoms, 8 bands, 165 irreducible k-points): 7 s on 4 vCPUs (Intel Xeon).", "BoltzTraP2, band interpolation and search for valleys (14 atoms, 8 bands, 165 irreducible k-points): 6 s on 4 vCPUs (Intel Xeon).", "Together these used 2.1 vCPU-hours."]}}